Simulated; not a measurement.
{"formula": "Ag3Br3Cl2", "space_group": "Cm", "property": "orbital make-up of the electronic states", "method": {"name": "r²SCAN+rVV10, with Löwdin's projections of the states", "program": "our DFT code", "known_error": "In our tests on 61 crystals, our DFT code and VASP agreed within 0.05 eV on a centre and 1 point on a share nine times in ten, but another choice of orbitals often changes a share by 10 to 60% of itself, and typically moves a centre by 0.1 eV, or by 0.3 for an early metal's d and 0.7 for a metal's p."}, "notes": ["Our DFT code projects the states on free atoms' orbitals, made orthogonal by Löwdin's method, and our own script averages over energy, so counts and shares are approximate.", "A shell's centre is the mean energy of the middle 80% of its filled states, over all its element's atoms, and its marks are the means around their 10% and 90% points. Its count includes its share of the bonds, so a formally empty shell has one too.", "Energies are from the Fermi level, and states are counted down to −12 eV, or −17 for Br 4p and Cl 3p. A shell may have gaps between its marks, so its centre is a mean and needn't be a level. Weight in a distant band can pull a mark far out, and the centre too.", "Densities of states are of both spins, and are converged to about 5%, except beside narrow peaks and in dips. Those at the Fermi level are averaged over about 0.1 eV, so beside a steep edge they take in its tail.", "The rest of the states lies in shells that aren't named, such as most elements' outer s, or in no orbital, as between the atoms. Most metals' empty p shells aren't projected on, so their neighbours' counts and shares take in part of that weight.", "These states are calculated without spin–orbit coupling, which would split Br 4p."], "caution": "The crystal's structure or ground state is in some doubt; see the notes after the results.", "values": {"filled_shells": {"Ag 4d": {"electrons_per_atom": 9.7, "centre_eV": -3.18, "lower_mark_eV": -4.6, "upper_mark_eV": -1.4}, "Br 4p": {"electrons_per_atom": 5.4, "centre_eV": -2.64, "lower_mark_eV": -5.0, "upper_mark_eV": -0.8}, "Cl 3p": {"electrons_per_atom": 5.5, "centre_eV": -2.76, "lower_mark_eV": -4.7, "upper_mark_eV": -0.9}}, "states_at_the_fermi_level_per_eV_per_atom": 0.17, "mean_states_per_eV_per_atom_in_ranges_from_the_fermi_level": {"−1.5 to 0 eV": 0.9, "−0.3 to 0 eV": 0.42, "0 to 0.3 eV": 0.49, "0 to 1.5 eV": 0.17}, "shares_at_the_fermi_level_percent": {"Br 4p": 48, "Ag 4d": 32, "Cl 3p": 18, "the rest": 2}, "states_at_the_fermi_level_per_eV_per_atom_of_its_element": {"Ag 4d": 0.15, "Br 4p": 0.23, "Cl 3p": 0.12}}, "structure": {"cell": {"a": 11.588, "b": 5.986, "c": 12.281, "beta": 90.65}, "sites": [["Ag", "2a", 0, 0, 0], ["Ag", "2a", 0.0034, 0, 0.3955], ["Ag", "2a", 0.0613, 0, 0.6962], ["Ag", "2a", 0.6006, 0, 0.198], ["Ag", "2a", 0.6634, 0, 0.8922], ["Ag", "2a", 0.6733, 0, 0.5017], ["Br", "2a", 0.0865, 0, 0.1981], ["Br", "2a", 0.1915, 0, 0.514], ["Br", "2a", 0.5768, 0, 0.6959], ["Br", "2a", 0.7847, 0, 0.0704], ["Br", "2a", 0.7912, 0, 0.3201], ["Br", "2a", 0.8753, 0, 0.8215], ["Cl", "2a", 0.1725, 0, 0.8809], ["Cl", "2a", 0.4903, 0, 0.0123], ["Cl", "2a", 0.4944, 0, 0.3799], ["Cl", "2a", 0.8884, 0, 0.5656]], "relaxed_in": "r²SCAN+rVV10", "starting_structure": "a calculated one from the Alexandria database"}, "ground_state": {"method": "r²SCAN+rVV10", "program": "our DFT code", "energy_above_hull_meV_per_atom": 38, "magnetic_order": "none"}, "notes_on_the_results": {"notes": ["Within 1.5 eV of the Fermi level the density of states, per eV and atom and averaged over about 0.1 eV, is highest (1.51) at −1.40 eV. Within 1.5 eV of the Fermi level it is lowest (0.000) at the upper end of that range.", "The remaining notes are on the crystal's structure and ground state.", "The crystal's relaxation moved far from the starting structure.", "The ground state's bands, in r²SCAN+rVV10, touch or overlap only slightly, and that functional can close a real gap."]}, "run_times": {"this_property": ["Our DFT code, r²SCAN+rVV10 single point with density of states (16 atoms, 147 k-points, 1,014-point k-mesh for the density of states): 3.1 min on 16 vCPUs (Intel Xeon)."]}}